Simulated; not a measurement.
{"formula": "K3Na(SeO3)2", "space_group": "P-3m1", "property": "spin–orbit splittings at the band edges", "method": {"name": "r²SCAN with spin–orbit coupling", "program": "dft", "known_error": "In our tests on 11 semiconductors with no atom heavier than tellurium, r²SCAN's split-off energies were typically 5% under the measured ones (in Carrier and Wei, arXiv:cond-mat/0403409), while its gaps are usually too narrow, and its spin splittings have had only one test against measurement (Sakano et al., arXiv:1205.3005)."}, "notes": ["The bands, and so the gap, were made self-consistent with spin–orbit coupling, with no atom moved.", "The crystal has an inversion, which with time reversal keeps every level twofold, so no band's spins are split.", "The remaining notes are on the crystal's structure and ground state.", "The gap in r²SCAN is typically 20 to 30% too narrow, by our tests."], "structure": {"cell": {"a": 5.906, "c": 6.942}, "sites": [["K", "1a", 0, 0, 0], ["K", "2d", "1/3", "2/3", 0.3528], ["Na", "1b", 0, 0, 0.5], ["Se", "2d", "1/3", "2/3", 0.8187], ["O", "6i", 0.1837, 0.8163, 0.7146]], "relaxed_in": "r²SCAN", "starting_structure": "a calculated one from the Alexandria database"}, "values": {"r²SCAN_gap_without_the_coupling_eV": 4.6, "r²SCAN_gap_with_the_coupling_eV": 4.6, "valence_top_at": "A", "conduction_bottom_at": "K", "valence_spin_splitting_meV": 0, "valence_spin_splitting_coefficient_α_eV_Å": 0, "conduction_spin_splitting_meV": 0, "conduction_spin_splitting_coefficient_α_eV_Å": 0}, "ground_state": {"method": "r²SCAN", "program": "dft", "energy_above_hull_meV_per_atom": 1, "magnetic_order": "none"}, "notes_on_the_results": {"notes": ["Without the coupling, neither edge is a threefold level that lies clear of the other bands, so no split-off energy is given."]}, "run_times": {"this_property": ["r²SCAN+SOC single point with band energies (12 atoms, 4×4×4 k-mesh, with a search for the band edges over many further k-points): 9 s on 16 vCPUs (Intel Xeon)."]}}